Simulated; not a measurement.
{"formula": "Sm3ReO7", "space_group": "Amm2", "property": "Bader charges", "method": {"name": "r²SCAN, with Bader's analysis of the density", "program": "our DFT code", "known_error": "In our tests on ten compounds of lanthanides with 4f in the core, our DFT code's charge on the lanthanide was 0.03 to 0.08 e higher than VASP's, and no other element's differed by more."}, "notes": ["Sites are numbered by element in the order of the structure's list, and are given only where an element's atoms differ by 0.05 e or more.", "A Bader charge is not an oxidation state: in a salt it's usually smaller, and in an alloy it also counts how the atoms share the space.", "Our own script averages the atoms' charges, and gives any maximum of the density on a bond between two like atoms of a non-metal or metalloid to those atoms.", "The values leave out spin–orbit coupling.", "The remaining notes are on the crystal's structure and ground state.", "Sm is calculated as trivalent, with its 4f electrons held in the core, so their moment and levels are left out. Its PAW file is pslibrary's, regenerated with an added f projector that was set by agreement with VASP.", "Sm's empty 4f level may really lie below the conduction band, and narrow the gap.", "r²SCAN can choose the wrong magnetic order, or give one to a crystal that really has none."], "caution": "The crystal's structure or ground state is in some doubt; see the notes after the results.", "values": {"mean_charges_e": {"Sm": 2.21, "Re": 2.56, "O": -1.31}, "charges_of_unlike_sites_e": {"O1": -1.23, "O2": -1.24, "O3": -1.43, "O4": -1.42, "O5": -1.31, "O6": -1.24}, "mean_basin_volumes_Å3": {"Sm": 15.3, "Re": 10.4, "O": 13.5}}, "structure": {"cell": {"a": 7.507, "b": 10.676, "c": 7.527}, "sites": [["Sm", "4c", 0.2469, 0, 0], ["Sm", "4d", 0, 0.2209, 0.3373], ["Sm", "4e", 0.5, 0.2257, 0.7416], ["Re", "4c", 0.2523, 0, 0.541], ["O", "2a", 0, 0, 0.4603], ["O", "2b", 0.5, 0, 0.6361], ["O", "4d", 0, 0.1341, 0.0625], ["O", "4e", 0.5, 0.1314, 0.0186], ["O", "8f", 0.2126, 0.1245, 0.7367], ["O", "8f", 0.2918, 0.1324, 0.377]], "relaxed_in": "r²SCAN", "starting_structure": "a calculated one from the Materials Project"}, "ground_state": {"method": "r²SCAN", "program": "our DFT code", "energy_above_hull_meV_per_atom": 29, "magnetic_order_without_4f_moments": "antiferromagnetic"}, "notes_on_the_results": {"notes": ["The remaining notes are on the crystal's structure and ground state.", "The crystal's relaxation began in space group Cmcm with 22 atoms in the primitive cell, and didn't keep that symmetry.", "Without a U, the gap in r²SCAN of a compound with moments on an open d shell can be several times too narrow.", "The ground state leaves out spin–orbit coupling, which is strong on Re, and can change or remove the moments, and with them the order and any gap."]}, "run_times": {"this_property": ["Our DFT code, r²SCAN single point with Bader charges (44 atoms, 72 k-points, spin-polarised): 3.4 min on 16 vCPUs (AMD EPYC)."]}}